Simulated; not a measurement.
{"formula": "LiCuCO3", "space_group": "P2_1/c", "property": "point defect", "of": {"defect": "interstitial Cu"}, "method": {"name": "HSE06 supercell at one k-point, with the atoms held where r²SCAN left them after a search in PBEsol, and corrected for its size", "program": "VASP 6.6.1, with our DFT code for the band gap and the permittivities, and pydefect 0.10.1 for the correction"}, "notes": ["Charges from +3 to −3 were calculated, in a supercell of 144 atoms whose images lie 9.3 Å apart. There, at one mean-value k-point, away from Γ, VASP relaxed 14 defect structures with PBEsol, and then, with r²SCAN, the best at each charge that the defect held. A relaxation stops, often at its first step in the second functional, once it is predicted to gain under 4 meV more in the first or 8 meV in the second, and that gain is counted. One that runs out of steps may have up to 50 meV left. The size correction (after Kumagai and Oba) uses a static permittivity of 6.3 to 9.9 by axis.", "VASP then ran HSE06 on five of the defect's structures and on the perfect cell, with the atoms held. Those are the states that were stable in r²SCAN or might become so, with any other spin that lay lowest in PBEsol but that neither of the two could hold, and the hybrid hasn't tested any other charge. The valence-band top is the perfect cell's highest level, moved by r²SCAN's step from its k-point to the true top, and the gap of 3.6 eV is HSE06's by our DFT code.", "The study in r²SCAN has these doubts. A charge more negative than −1 would be unusual for this defect, and isn't counted. Its last electrons may be trapped on the host's atoms beside it. Whether a charge more negative than −1 is stable isn't known, since that turns on an energy that this method can't give. The hybrid ran only on its structures, so a level beside a charge of −3 isn't settled here either.", "Where Cu has a partly filled d or f shell, its levels are less sure, since its structures and spins come from semilocal functionals, and a hybrid too can misplace such a shell.", "Each charge's spin was chosen at a k-point that splits degenerate levels, and in PBEsol unless another came close there, so a higher one may be the true one. Only its likeliest places were calculated, so a lower one may have been missed. Only the nearest neighbours are listed, so longer bonds may be left out.", "The remaining notes are on the crystal's structure and ground state.", "r²SCAN binds monovalent Cu in oxides too weakly against divalent Cu and the metal, by about 0.1 eV for each Cu atom in our test against measurement. So it makes Cu₂O unstable against CuO and Cu, though the real one is stable.", "r²SCAN puts Cu's and Ag's filled d levels too high, so such a compound's gap is typically 0.8 to 1.5 eV too narrow, and can close."], "caution": "Some of these results are doubtful; see the notes after them.", "structure": {"cell": {"a": 4.636, "b": 3.035, "c": 16.637, "beta": 95.21}, "sites": [["Li", "4e", 0.1754, 0.2492, 0.0609], ["Cu", "4e", 0.2976, 0.67, 0.7225], ["C", "4e", 0.2844, 0.17, 0.3831], ["O", "4e", 0.142, -0.0033, 0.3202], ["O", "4e", 0.1524, 0.2425, 0.445], ["O", "4e", 0.4417, 0.7386, 0.6177]], "relaxed_in": "r²SCAN", "starting_structure": "a calculated one from the Alexandria database"}, "values": {"host_band_gap_eV": 3.56, "stable_charges": [1, -1], "further_charges_may_be_stable": true, "transition_levels": [{"charges": "+1/-1", "above_valence_band_eV": 1.8, "below_conduction_band_eV": 1.76}]}, "ground_state": {"method": "r²SCAN", "program": "our DFT code", "energy_above_hull_meV_per_atom": 35, "magnetic_order": "none"}, "notes_on_the_results": {"notes": ["As the Fermi level rises through the gap, the defect's charge seems to go from +1 to −1, then −2, then −3. (+1/−1) lies 1.80 eV above the valence-band top and 1.76 eV below the conduction-band bottom. It takes more than one electron at once (negative U), and there the charge 0 lies 0.62 eV higher. (−1/−2) isn't settled, and came out 2.93 eV above the valence-band top and 0.63 eV below the conduction-band bottom. (−2/−3) isn't settled, and came out 2.94 eV above the valence-band top and 0.62 eV below the conduction-band bottom.", "Counting from the valence-band top, the study from r²SCAN's energies, in the same gap, has (+1/−1) at 1.80 eV; (−1/−3) at 2.91 eV. Not all of that study's levels are settled.", "At a charge of +1, it has 2 O at 1.91 Å. At a charge of −1, it has 3 O at 2.00 to 2.29 Å, 2 Cu at 2.20 to 2.28 Å and 1 C at 2.20 Å, and 2 Cu atoms have moved 0.8 to 0.9 Å off their sites. At a charge of −2, with one unpaired electron and 62% of the atoms' spin on five Cu, it has 1 O at 1.91 Å and 1 Cu at 2.19 Å, and 2 O atoms have moved 1.2 to 1.5 Å off their sites. At a charge of −3, it has 1 O at 1.90 Å and 1 Cu at 2.17 Å, and 2 O atoms have moved 1.4 to 1.7 Å away from it.", "HSE06 often makes so wide a gap too narrow, by a few tenths of an eV or, in the widest, by over 2 eV, so levels may lie further from one edge or both than is given, and one just inside the true gap may be missed.", "The remaining notes are on the crystal's structure and ground state.", "Learned potentials relaxed some other structures of this formula and put them higher, and DFT didn't calculate them, so one may still be lower."], "on_the_method": {"known_error": "This sort of defect wasn't checked systematically, but donors' levels deeper than 0.1 eV were 0.3 eV from measured ones on average, and anion vacancies' 0.5 eV."}}, "run_times": {"this_property": ["Our DFT code, r²SCAN single point (24 atoms, 40 k-points): 17 s on 4 vCPUs (Intel Xeon).", "Our DFT code, HSE06 single point with band energies (24 atoms, 50 k-points, bands at 1 k-point): 60 s on 16 vCPUs (AMD EPYC).", "Our DFT code, r²SCAN single point with band energies (24 atoms, 100 k-points, bands at 4 k-points): 6 s on 16 vCPUs (AMD EPYC).", "Our DFT code, r²SCAN DFPT Γ-point phonons, permittivity and Born charges with their ground state (24 atoms, 70 k-points, further k-points of its own for the field's response): 49 s on 16 vCPUs (AMD EPYC).", "pydefect, finite-size charge corrections, 22 runs: 2 to 4 s each on 4 vCPUs, summing to 68 s.", "Its runs, timed or not, include those on the perfect crystal, and the semilocal search for the defect's structures."]}}